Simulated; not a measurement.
{"formula": "RhIr2O6", "space_group": "P321", "property": "electric field gradients and quadrupole couplings", "method": {"name": "r²SCAN", "program": "dft", "known_error": "These runs use the DFT code's usual PAW data, as the ground state did."}, "notes": ["The gradients are for atoms at rest. Vzz is the tensor's principal value of largest size. A coupling is the size of eQVzz/h, for the isotope's tabulated quadrupole moment Q (Stone, IAEA, INDC(NDS)-0833, 2021). A site's number counts its element's sites in the structure's order.", "Spin–orbit coupling is left out, which can move the gradients at and beside Ir. In our tests it moved some heavy elements' by next to nothing, and Bi's in Bi₂Se₃ by over half.", "The gradients are those of the magnetic state, whose order, uneven filling of the orbitals or slight distortion can give a site a gradient or an asymmetry that the structure's symmetry forbids. Where it makes a site's atoms differ, the largest is given. An NQR line leaves out the hyperfine field of that order, which would split it.", "The gradient at Ir depends on how its open d shell is filled, which spin–orbit coupling, left out here, can change. In our tests on four salts of Fe with nearly degenerate d orbitals, the splittings were mostly 1.6 to 3 times too large.", "The remaining notes are on the crystal's structure and ground state.", "Without a U, r²SCAN can turn an insulating oxide or halide with moments into a metal.", "r²SCAN can give a metal moments that are too large, or that the real one lacks, and can choose the wrong order."], "caution": "Some of these results are doubtful; see the notes after them.", "structure": {"cell": {"a": 8.73, "c": 4.241}, "sites": [["Rh", "1a", 0, 0, 0], ["Rh", "2d", "1/3", "2/3", 0.4941], ["Ir", "3e", 0.3499, 0, 0], ["Ir", "3f", 0.6839, 0, 0.5], ["O", "6g", 0.1029, 0.2232, 0.2374], ["O", "6g", 0.1117, 0.5756, 0.247], ["O", "6g", 0.2131, 0.4435, 0.7364]], "relaxed_in": "r²SCAN", "starting_structure": "a calculated one from the Alexandria database"}, "values": {"sites": {"Rh1": {"Vzz_1e21_V_per_m2": 2.44, "asymmetry": 0.0}, "Rh2": {"Vzz_1e21_V_per_m2": 3.65, "asymmetry": 0.0}, "Ir1": {"Vzz_1e21_V_per_m2": 16.3, "asymmetry": 0.78, "Vzz_axis": "at 65° to its shortest bond (to O)", "isotope": "191Ir", "quadrupole_coupling_size_MHz": 321, "highest_NQR_line_MHz": 176}, "Ir2": {"Vzz_1e21_V_per_m2": 17.3, "asymmetry": 0.91, "Vzz_axis": "along c", "isotope": "191Ir", "quadrupole_coupling_size_MHz": 342, "highest_NQR_line_MHz": 193}, "O1": {"Vzz_1e21_V_per_m2": -8.96, "asymmetry": 0.52, "isotope": "17O", "quadrupole_coupling_size_MHz": 5.55, "highest_NQR_line_MHz": 1.59}, "O2": {"Vzz_1e21_V_per_m2": -9.17, "asymmetry": 0.63, "isotope": "17O", "quadrupole_coupling_size_MHz": 5.67, "highest_NQR_line_MHz": 1.6}, "O3": {"Vzz_1e21_V_per_m2": -9.27, "asymmetry": 0.58, "isotope": "17O", "quadrupole_coupling_size_MHz": 5.74, "highest_NQR_line_MHz": 1.63}}}, "ground_state": {"method": "r²SCAN", "program": "dft", "energy_above_hull_meV_per_atom": 93, "magnetic_order": "ferromagnetic"}, "notes_on_the_results": {"notes": ["By Löwdin's projections in the DFT code, Ir1's d orbitals hold 6.98 electrons, and dxy + dx²−y² − (dxz + dyz)/2 − dz² is +0.05, with z along the axis of Vzz; Ir2's d orbitals hold 6.99 electrons, and dxy + dx²−y² − (dxz + dyz)/2 − dz² is +0.11, with z along the axis of Vzz. These counts move charge from anions to cations, so they compare only between sites with like neighbours, and to about 0.03 electron. A positive imbalance makes Vzz more positive, but uneven p orbitals, which aren't counted, often outweigh it.", "The gradient at Ir1 and Ir2 is less sure than the known error says.", "At Rh1, Rh2, O1, O2 and O3, a coarser mesh of k-points may change the gradient by up to a quarter, or by 0.04 × 10²¹ V/m² where it is small.", "Where the asymmetry is near 1, Vzz's sign and axis say little."]}, "run_times": {"this_property": ["r²SCAN single point with electric field gradients (27 atoms, 360 k-points, spin-polarised): 68 s on 16 vCPUs (Intel Xeon).", "r²SCAN single point with electric field gradients on a coarser k-mesh as a check (27 atoms, 250 k-points, spin-polarised): 10 min on 4 vCPUs (Intel Xeon).", "r²SCAN single point (27 atoms, 360 k-points, spin-polarised): 4.1 min on 16 vCPUs (Intel Xeon).", "Together these used 2.1 vCPU-hours."]}}